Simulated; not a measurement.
{"formula": "BeZnGe2As4", "space_group": "I-4", "property": "point defect", "of": {"defect": "Li on Zn's site"}, "method": {"name": "HSE06 supercell at one k-point, with the atoms held where r²SCAN left them after a search in PBEsol, and corrected for its size", "program": "VASP 6.6.1, with our DFT code for the band gap and the permittivities, and pydefect 0.10.1 for the correction"}, "notes": ["Charges from +1 to −1 were calculated, in a supercell of 48 atoms whose images lie 10.3 Å apart. There, at one mean-value k-point, away from Γ, VASP relaxed eight defect structures with PBEsol, and then, with r²SCAN, the best at each charge that the defect held. A relaxation stops, often at its first step in the second functional, once it is predicted to gain under 4 meV more in the first or 8 meV in the second, and that gain is counted. One that runs out of steps may have up to 50 meV left. The size correction (after Kumagai and Oba) uses a static permittivity of 13.4 to 13.7 by axis.", "Only the nearest neighbours are listed, so longer bonds may be left out.", "A shallow level's depth isn't the hybrid's own, since the model takes its mass and permittivity from the study in r²SCAN."], "caution": "Some of these results are doubtful; see the notes after them.", "structure": {"cell": {"a": 5.53, "c": 11.049}, "sites": [["Be", "2a", 0, 0, 0], ["Zn", "2c", 0, 0.5, 0.25], ["Ge", "2b", 0, 0, 0.5], ["Ge", "2d", 0, 0.5, 0.75], ["As", "8g", 0.2363, 0.2369, 0.12]], "relaxed_in": "r²SCAN", "starting_structure": "a calculated one from the Open Quantum Materials Database"}, "values": {"host_band_gap_eV": 1.3, "stable_charges": [0, -1], "transition_levels": [{"charges": "0/-1", "above_valence_band_eV": 0.03, "below_conduction_band_eV": 1.28, "kind": "shallow acceptor"}]}, "ground_state": {"method": "r²SCAN", "program": "our DFT code", "energy_above_hull_meV_per_atom": 9, "magnetic_order": "none"}, "notes_on_the_results": {"notes": ["VASP then ran HSE06 on two of the defect's structures and on the perfect cell, with the atoms held. Those are the states that were stable in r²SCAN or might become so, and the hybrid hasn't tested any other charge. The valence-band top is the perfect cell's highest level, moved by r²SCAN's step from its k-point to the true top, and the gap of 1.3 eV is HSE06's by our DFT code.", "As the Fermi level rises through the gap, the defect's charge goes from 0 to −1. (0/−1) is shallow: no deeper state of its hole was found, and a hydrogen-like model with a calculated band mass of 0.35 free-electron masses binds it by roughly 0.026 eV. No positive state was found to be stable in the gap.", "Counting from the valence-band top, the study from r²SCAN's energies, in the same gap, has (0/−1) shallow, about 0.026 eV from the valence-band top by a hydrogen-like model.", "At a charge of −1, it has 4 As at 2.41 Å, where Zn had 4 As at 2.43 Å.", "In HSE06 some of the charge is in a band at a charge of 0, so that state is left out.", "These further numbers aren't settled. A state at a charge of 0 isn't counted, since some of the charge is in a band. If it is counted, then by HSE06's own states, at 0 and −1, (0/−1) lies 0.15 eV above the valence-band top. The energy of so spread a hole depends on the cell. At its one k-point, the perfect crystal's highest filled level lies 0.20 eV below the valence-band top, and the hole gains up to 0.13 eV by exchange with itself.", "The remaining notes are on the crystal's structure and ground state.", "At its size, the gap in r²SCAN is typically 20 to 40% too narrow, by our tests, and can be under half the real one."], "on_the_method": {"known_error": "Only two deep acceptors' levels were checked, which were 0.06 and 0.13 eV deeper than measured."}}, "run_times": {"this_property": ["Our DFT code, r²SCAN single point (8 atoms, 4×4×4 k-mesh): 8 s on 4 vCPUs (AMD EPYC).", "Our DFT code, HSE06 single point with band energies (8 atoms, 5×5×5 k-mesh, bands at 3 k-points): 98 s on 16 vCPUs (AMD EPYC).", "Our DFT code, r²SCAN single point with band energies (8 atoms, 128 k-points, bands at 4 k-points): 11 s on 4 vCPUs (AMD EPYC).", "Our DFT code, r²SCAN DFPT Γ-point phonons, permittivity and Born charges with their ground state (8 atoms, 128 k-points, 432-point k-mesh for the density and further k-points of its own for the field's response): 2.1 min on 16 vCPUs (AMD EPYC).", "pydefect, finite-size charge corrections, 8 runs: 2 to 3 s each on 4 vCPUs (AMD EPYC), summing to 21 s.", "Its runs, timed or not, include those on the perfect crystal, and the semilocal search for the defect's structures."]}}